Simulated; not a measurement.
{"formula": "Cu2AlBSe4", "space_group": "I-4", "property": "point defect", "of": {"defect": "B on Al's site"}, "method": {"name": "DD-RSH-CAM supercell at one k-point, with the atoms held where r²SCAN left them after a search in PBEsol, and corrected for its size", "program": "VASP 6.6.1, with our DFT code for the band gap and the permittivities, and pydefect 0.10.1 for the correction"}, "notes": ["An electron that might trap itself beside it wasn't sought. Only the nearest neighbours are listed, so longer bonds may be left out.", "The remaining notes are on the crystal's structure and ground state.", "r²SCAN puts Cu's and Ag's filled d levels too high, so such a compound's gap is typically 0.6 to 1.1 eV too narrow, and can close."], "caution": "Some of these results are doubtful; see the notes after them.", "values": {"host_band_gap_eV": 3.09, "stable_charges": [0, -2], "transition_levels": [{"charges": "0/-2", "above_valence_band_eV": 3.04, "below_conduction_band_eV": 0.05}]}, "structure": {"cell": {"a": 5.424, "c": 10.442}, "sites": [["Cu", "2a", 0, 0, 0], ["Cu", "2c", 0, 0.5, 0.25], ["Al", "2b", 0, 0, 0.5], ["B", "2d", 0, 0.5, 0.75], ["Se", "8g", 0.222, 0.2754, 0.8645]], "relaxed_in": "r²SCAN", "starting_structure": "a calculated one from the Open Quantum Materials Database"}, "ground_state": {"method": "r²SCAN", "program": "our DFT code", "energy_above_hull_meV_per_atom": 35, "magnetic_order": "none"}, "notes_on_the_results": {"notes": ["Charges from +2 to −2 were calculated, in a supercell of 48 atoms whose images lie 10.0 Å apart. There, at one mean-value k-point, away from Γ, VASP relaxed 17 defect structures with PBEsol, and then, with r²SCAN, the best at each charge that the defect held. A relaxation stops, often at its first step in the second functional, once it is predicted to gain under 4 meV more in the first or 8 meV in the second, and that gain is counted. One that runs out of steps may have up to 50 meV left. The size correction (after Kumagai and Oba) uses a static permittivity of 9.5.", "VASP then ran DD-RSH-CAM on three of the defect's structures and on the perfect cell, with the atoms held. Those are the states that were stable in r²SCAN or might become so, and the hybrid hasn't tested any other charge. The valence-band top is the perfect cell's highest level, moved by r²SCAN's step from its k-point to the true top, and the gap of 3.1 eV is DD-RSH-CAM's by our DFT code. DD-RSH-CAM's share of exact exchange falls from 100% at short range to 13% at long range, which is the inverse of the crystal's electronic permittivity, and is half way between at 0.4 Å. In our tests DD-RSH-CAM gives Cu₂O its measured gap, but makes those of CuCl, CuBr and CuI 0.5 to 0.8 eV too wide.", "As the Fermi level rises through the gap, the defect's charge goes from 0 to −2. (0/−2) lies 3.04 eV above the valence-band top and 0.05 eV below the conduction-band bottom. It takes more than one electron at once (negative U), and there the charge −1 lies 0.49 eV higher. No positive state was found to be stable in the gap.", "Counting from the valence-band top, the study from r²SCAN's energies, in HSE06's gap of 2.6 eV, has (0/−2) at 2.38 eV. That puts (0/−2) 0.25 eV below HSE06's conduction-band bottom.", "At a charge of 0, it has 4 Se at 2.14 Å, where Al had 4 Se at 2.40 Å. At a charge of −2, it has 2 Cu at 2.02 to 2.14 Å and 3 Se at 2.13 to 2.25 Å, where Al had 4 Se at 2.40 Å (of which 1 Se is now 3.61 Å away), and lies 1.3 Å off the site, and 2 Cu atoms have moved 0.7 to 0.8 Å towards the defect's site.", "At a charge of −1, DD-RSH-CAM leaves a force of 0.9 eV/Å, net of any in the perfect cell, on an atom of a localised state that misses being stable by 0.49 eV, so that state might gain up to some tenths of an eV by relaxing.", "At a charge of −2 at least one starting structure didn't settle, or rearranged the whole cell, and is left out. That near the conduction-band bottom, and at so high a charge, (0/−2) may not lie in the gap at all, given the error of the correction for the cell's size."], "on_the_method": {"known_error": "This sort of defect wasn't checked systematically, but donors' levels deeper than 0.1 eV were 0.4 eV from measured ones on average, and anion vacancies' 0.2 eV."}}, "run_times": {"this_property": ["Our DFT code, r²SCAN DFPT permittivity and Born charges with their ground state (8 atoms, 5×5×5 k-mesh, further k-points of its own for the field's response): 18 s on 16 vCPUs (AMD EPYC).", "Our DFT code, RPA@r²SCAN dielectric matrix at one q-point with its ground state (8 atoms, 4 k-points, 641 empty bands, 150 eV screening cutoff): 10 s on 16 vCPUs (AMD EPYC).", "Our DFT code, DD-RSH-CAM single point (8 atoms, 75 k-points): 41 s on 16 vCPUs (AMD EPYC).", "Our DFT code, DD-RSH-CAM's screened stand-in single point with band energies (8 atoms, 75 k-points, bands at 3 k-points): 64 s on 16 vCPUs (AMD EPYC).", "Our DFT code, r²SCAN single point (8 atoms, 75 k-points): 7 s on 4 vCPUs (AMD EPYC).", "Our DFT code, HSE06 single point with band energies (8 atoms, 75 k-points, bands at 3 k-points): 53 s on 16 vCPUs (AMD EPYC).", "Our DFT code, r²SCAN single point with band energies (8 atoms, 128 k-points, bands at 4 k-points): 8 s on 4 vCPUs (AMD EPYC).", "Our DFT code, r²SCAN DFPT Γ-point phonons, permittivity and Born charges with their ground state (8 atoms, 5×5×5 k-mesh, further k-points of its own for the field's response): 35 s on 16 vCPUs (AMD EPYC).", "pydefect, finite-size charge corrections, 17 runs: 1 to 3 s each on 4 vCPUs (AMD EPYC), summing to 33 s.", "Its runs, timed or not, include those on the perfect crystal, and the semilocal search for the defect's structures."]}}